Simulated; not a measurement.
{"formula": "Ba2Ru3O8", "space_group": "C2/m", "property": "dielectric response", "method": {"name": "r²SCAN finite displacements for the vibrations and the Born charges, by forces and Berry phases, and HSE06 perturbation theory for the electronic permittivity, at 0 K, in its magnetic order and averaged over that order's domains", "program": "dft", "known_error": "In our tests of this method on magnetic insulators in which HSE06 gave a value, most of them with a U, the electronic permittivity was typically 5% from the measured one (12 crystals, whose mean errors reached 10%), and the static one typically 7% (15, many measured at room temperature, whose mean errors reached 21%), but no tested crystal had a moment on a 4d or 5d metal."}, "notes": ["Perturbation theory here doesn't take r²SCAN with spin, so the electronic permittivity is HSE06's, on the same structure.", "The indices and the reflectance, at normal incidence, hold well below the gap and above the vibrations, and the polarisability is by Clausius and Mossotti's relation. A single permittivity is a mean over directions, and the single index and the reflectance follow from the mean electronic permittivity. The principal indices are listed lowest first, and the birefringence is their spread.", "Tensors have x along a and y in the plane of a and b, and a Born tensor is that of the atom at its site's listed position, with a row for each direction of the field. An element's sites are numbered in the structure's order.", "The listed frequencies are harmonic, at Γ and transverse, with each degenerate set given once. Stability away from Γ wasn't calculated.", "The remaining notes are on the crystal's structure and ground state.", "r²SCAN can choose the wrong magnetic order, or give one to a crystal that really has none."], "caution": "Some of these results are doubtful; see the notes after them.", "structure": {"cell": {"a": 12.1, "b": 6.38, "c": 5.374, "beta": 110.41}, "sites": [["Ba", "4i", 0.2828, 0, 0.822], ["Ru", "2a", 0, 0, 0], ["Ru", "4h", 0, 0.2553, 0.5], ["O", "4i", 0.0884, 0, 0.3999], ["O", "4i", 0.402, 0, 0.5134], ["O", "8j", 0.0894, 0.2137, 0.8784]], "relaxed_in": "r²SCAN", "starting_structure": "a calculated one from the Alexandria database"}, "values": {"static_permittivity": 13.4, "electronic_permittivity": 5.39, "ionic_permittivity": 7.98, "refractive_index": 2.32, "principal_refractive_indices": [1.933, 2.472, 2.513], "birefringence": 0.58, "reflectance_below_the_gap": 0.158, "electronic_polarisability_Å3_per_formula_unit": 27.6, "static_permittivity_tensor": [[11.1, 0, -1.2], [0, 14.4, 0], [-1.2, 0, 14.6]], "electronic_permittivity_tensor": [[3.94, 0, -0.66], [0, 6.31, 0], [-0.66, 0, 5.91]], "born_charges_e": [{"site": "Ba", "mean": 2.97, "tensor": [[3.7, 0, 0.45], [0, 2.43, 0], [0.65, 0, 2.8]]}, {"site": "Ru1", "mean": 4.86, "tensor": [[3.55, 0, -2.16], [0, 5.03, 0], [-3.19, 0, 6.01]]}, {"site": "Ru2", "mean": 4.1, "tensor": [[1.51, 0, -0.47], [0, 5.62, 0], [0.27, 0, 5.16]]}, {"site": "O1", "mean": -2.18, "tensor": [[-1.33, 0, 0.3], [0, -1.83, 0], [-0.21, 0, -3.38]]}, {"site": "O2", "mean": -2.33, "tensor": [[-1.89, 0, 0.53], [0, -3.87, 0], [0.24, 0, -1.24]]}, {"site": "O3", "mean": -2.49, "tensor": [[-1.88, -0.78, 0.13], [-0.74, -2.43, 1.01], [0.32, 0.67, -3.17]]}], "infrared_active_frequencies_cm-1": [100, 110, 134, 170, 214, 257, 296, 311, 360, 402, 409, 461, 477, 482, 512, 528, 537, 547], "permittivity_that_each_adds": [0.56, 0.44, 1.44, 0.33, 0.07, 0.0, 0.22, 0.81, 0.07, 0.23, 0.05, 1.49, 0.21, 1.46, 0.28, 0.17, 0.14, 0.02], "other_optical_frequencies_cm-1": [102, 104, 112, 161, 197, 238, 250, 315, 315, 363, 398, 406, 484, 503, 513, 524, 602, 617], "highest_polar_longitudinal_frequency_cm-1": 670}, "ground_state": {"method": "r²SCAN", "program": "dft", "energy_above_hull_meV_per_atom": 67, "magnetic_order": "antiferromagnetic"}, "notes_on_the_results": {"notes": ["Of the 7.98 that the ions add to the mean permittivity, 1.49 comes from the vibration at 461 cm⁻¹ (kinetic energy 79% O and 21% Ru), 1.46 from that at 482 cm⁻¹ (86% O and 14% Ru) and 1.44 from that at 134 cm⁻¹ (49% Ba, 26% Ru and 25% O). The lowest vibration that adds 0.1 or more is at 100 cm⁻¹ (57% Ba and 33% Ru), and adds 0.56. The polar vibrations' mean frequency, weighted by what each adds and taken over inverse squares, is 193 cm⁻¹.", "The lowest optical vibration's kinetic energy is 57% Ba and 33% Ru, and the highest one's 99% O.", "Where the gap without exact exchange is narrow or closed, as it is here, HSE06's electronic permittivity can be far off.", "The structure's symmetry forbids piezoelectricity.", "For comparison, the crystal was relaxed again and calculated wholly in PBEsol, with a U of 3.5 eV on Ru. Its volume there is 1.6% smaller. That gives a mean electronic permittivity of 6.39 and a static one of 13.7, with the lowest vibration at 103 cm⁻¹. That relaxation, and any run in PBEsol with phonons or Berry phases, count in this record's times, but not in its values.", "The remaining notes are on the crystal's structure and ground state.", "In its magnetic order, a distortion strains the crystal by up to 0.4% and shifts atoms by up to 0.03 Å, which is averaged out in the structure that is given.", "Without a U, the gap in r²SCAN of a compound with moments on an open d shell can be several times too narrow.", "The ground state leaves out spin–orbit coupling, which is strong on Ru, and can change or remove the moments, and with them the order and any gap."]}, "run_times": {"this_property": ["r²SCAN finite-difference Γ-point phonons with their ground state (26 atoms, 105 k-points, spin-polarised): 2.0 h on 16 vCPUs (AMD EPYC).", "r²SCAN single point with Berry-phase polarisation, 40 runs (26 atoms, 168 k-points, spin-polarised): 4.5 to 9.8 min each on 16 vCPUs (AMD EPYC), summing to 5.2 h.", "HSE06 single point (26 atoms, 24 k-points, spin-polarised): 76 s on 16 vCPUs (AMD EPYC).", "HSE06 DFPT permittivity and Born charges with their ground state (26 atoms, 24 k-points, spin-polarised): 74 min on 32 vCPUs (AMD EPYC).", "PBEsol+U single point, 2 runs (26 atoms, 24 k-points, spin-polarised): 23 to 25 s each on 4 vCPUs (AMD EPYC).", "PBEsol+U single point (26 atoms, 105 k-points, spin-polarised): 21 s on 16 vCPUs (AMD EPYC).", "PBEsol+U search for the lowest filling of the orbitals (26 atoms, 8 k-points, spin-polarised, light settings): 3.6 min on 4 vCPUs (AMD EPYC).", "PBEsol+U relaxation (26 atoms, 24 k-points, spin-polarised, 7 steps): 26 s on 16 vCPUs (AMD EPYC).", "PBEsol+U single point with band energies, 2 runs (26 atoms, 105 k-points, spin-polarised): 29 s (bands at 52 k-points) and 54 s (bands at 108 k-points) on 16 vCPUs (AMD EPYC).", "PBEsol+U DFPT Γ-point phonons, permittivity and Born charges with their ground state (26 atoms, 72 k-points, 144-point k-mesh for the field's response in a reduced basis, spin-polarised): 91 min on 32 vCPUs (AMD EPYC).", "Together these used 203 vCPU-hours."]}}